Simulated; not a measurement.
{"formula": "Ba3(SH)4S", "space_group": "P-3m1", "property": "electric field gradients and quadrupole couplings", "method": {"name": "r²SCAN+rVV10", "program": "dft", "known_error": "In our tests on 74 crystals, 83 quadrupole couplings of various elements lay typically 10% from the measured ones, and within 25% four times in five, though small ones can be far off."}, "notes": ["The gradients are for atoms at rest. Vzz is the tensor's principal value of largest size. A coupling is the size of eQVzz/h, for the isotope's tabulated quadrupole moment Q (Stone, IAEA, INDC(NDS)-0833, 2021). A site's number counts its element's sites in the structure's order.", "Our tests had no ²H.", "The remaining notes are on the crystal's structure and ground state.", "The gap in r²SCAN+rVV10 is typically 20 to 30% too narrow, by our tests."], "structure": {"cell": {"a": 4.792, "c": 15.851}, "sites": [["Ba", "1a", 0, 0, 0], ["Ba", "2d", "1/3", "2/3", 0.3882], ["H", "2d", "1/3", "2/3", 0.1776], ["H", "2d", "1/3", "2/3", 0.7905], ["S", "1b", 0, 0, 0.5], ["S", "2d", "1/3", "2/3", 0.093], ["S", "2d", "1/3", "2/3", 0.7058]], "relaxed_in": "r²SCAN+rVV10", "starting_structure": "a calculated one, made by putting other elements into a structure from the Materials Project or the Crystallography Open Database and relaxing it with the learned potential PET-OMat"}, "values": {"sites": {"Ba1": {"Vzz_1e21_V_per_m2": 4.66, "asymmetry": 0.0, "isotope": "137Ba", "quadrupole_coupling_size_MHz": 26.6, "highest_NQR_line_MHz": 13.3}, "Ba2": {"Vzz_1e21_V_per_m2": 4.86, "asymmetry": 0.0, "isotope": "137Ba", "quadrupole_coupling_size_MHz": 27.8, "highest_NQR_line_MHz": 13.9}, "H1": {"Vzz_1e21_V_per_m2": 2.37, "asymmetry": 0.0, "isotope": "2H", "quadrupole_coupling_size_MHz": 0.164, "highest_NQR_line_MHz": 0.123}, "H2": {"Vzz_1e21_V_per_m2": 2.26, "asymmetry": 0.0, "isotope": "2H", "quadrupole_coupling_size_MHz": 0.157, "highest_NQR_line_MHz": 0.117}, "S1": {"Vzz_1e21_V_per_m2": -1.7, "asymmetry": 0.0, "Vzz_axis": "along c", "isotope": "33S", "quadrupole_coupling_size_MHz": 2.85, "highest_NQR_line_MHz": 1.43}, "S2": {"Vzz_1e21_V_per_m2": 17.6, "asymmetry": 0.0, "Vzz_axis": "along c (towards a neighbouring H)", "isotope": "33S", "quadrupole_coupling_size_MHz": 29.5, "highest_NQR_line_MHz": 14.8}, "S3": {"Vzz_1e21_V_per_m2": 17.0, "asymmetry": 0.0, "Vzz_axis": "along c (towards a neighbouring H)", "isotope": "33S", "quadrupole_coupling_size_MHz": 28.6, "highest_NQR_line_MHz": 14.3}}}, "ground_state": {"method": "r²SCAN+rVV10", "program": "dft", "energy_above_hull_meV_per_atom": 83, "magnetic_order": "none"}, "notes_on_the_results": {"notes": ["By Löwdin's projections, S1's p orbital along the axis of Vzz holds 1.65 electrons, and the two across it 1.62 each on average; S2's p orbital along the axis of Vzz holds 1.21 electrons, and the two across it 1.77 each on average; S3's p orbital along the axis of Vzz holds 1.22 electrons, and the two across it 1.76 each on average. These counts move charge from anions to cations, so they compare only between sites with like neighbours, and to about 0.03 electron. In our tests such counts followed large changes of a gradient, but not always those of about 10%."]}, "run_times": {"this_property": ["r²SCAN+rVV10 single point with electric field gradients (12 atoms, 144 k-points): 17 s on 4 vCPUs (Intel Xeon).", "r²SCAN+rVV10 single point (12 atoms, 144 k-points): 24 s on 4 vCPUs (Intel Xeon).", "Together these used 2.7 vCPU-minutes."]}}